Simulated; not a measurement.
{"formula": "RuPd8", "space_group": "I4/mmm", "property": "Mössbauer parameters", "of": {"nucleus": "99Ru"}, "method": {"name": "r²SCAN", "program": "dft", "known_error": "In our tests its isomer shifts missed 11 measured ones by 0.06 mm/s on average, of a range of 1.9."}, "notes": ["The parameters are for atoms at rest. Velocities are for the γ ray of 89.4 keV. The coupling is eQVzz, for the excited level's tabulated quadrupole moment Q of +231 mb (Stone, IAEA, INDC(NDS)-0833, 2021).", "The hyperfine field rests on the calculated magnetic order, leaves out its orbital and dipolar parts, which can be as large, and isn't given as a value. In our tests on two oxides, with parallel spins, it was 0.9 and 2.9 times the measured one.", "The isomer shift is against Ru metal, from the density at the nucleus by a straight line that is fitted to the measured shifts of 11 sites. Four of those are complex ions, which we calculated in salts of our own choice. We haven't compared this nucleus's calculated couplings with measured ones.", "The gradients are those of the magnetic state, whose order, uneven filling of the orbitals or slight distortion can give a site a gradient or an asymmetry that the structure's symmetry forbids.", "The remaining notes are on the crystal's structure and ground state.", "r²SCAN can give a metal moments that are too large, or that the real one lacks, and can choose the wrong order."], "caution": "The crystal's structure or ground state is in some doubt; see the notes after the results.", "structure": {"cell": {"a": 8.308, "c": 3.902}, "sites": [["Ru", "2a", 0, 0, 0], ["Pd", "8h", 0.3357, 0.3357, 0], ["Pd", "8i", 0.3314, 0, 0]], "relaxed_in": "r²SCAN", "starting_structure": "a guess, made by putting other elements into a structure that a learned potential had relaxed, and scaling its cell"}, "values": {"sites": {"Ru": {"isomer_shift_mm_per_s": -0.3, "quadrupole_coupling_mm_per_s": -0.03, "Vzz_1e21_V_per_m2": -0.4, "asymmetry": 0, "Vzz_axis": "along c", "contact_hyperfine_field_T": null}}}, "ground_state": {"method": "r²SCAN", "program": "dft", "energy_above_hull_meV_per_atom": 36, "magnetic_order": "ferromagnetic"}, "notes_on_the_results": {"notes": ["At Ru the calculation gives a contact hyperfine field of −45.5 T, counted as positive along the crystal's net spin moment.", "By Löwdin's projections, Ru's d orbitals hold 6.97 electrons, and dxy + dx²−y² − (dxz + dyz)/2 − dz² is −0.01, with z along the axis of Vzz. These counts move charge from anions to cations, so they compare only between sites with like neighbours, and to about 0.03 electron. A positive imbalance makes Vzz more positive, but uneven p orbitals, which aren't counted, often outweigh it.", "The remaining notes are on the crystal's structure and ground state.", "The ground state leaves out spin–orbit coupling, which is strong on Ru, and can change or remove the moments, and with them the order and any gap."]}, "run_times": {"this_property": ["r²SCAN single point with electric field gradients, 2 runs (9 atoms, spin-polarised): 37 s (1,440 k-points) and 85 s (3,000 k-points) on 16 vCPUs.", "r²SCAN single point (9 atoms, 648 k-points, spin-polarised): 89 s on 4 vCPUs (AMD EPYC).", "Together these used 38 vCPU-minutes."]}}